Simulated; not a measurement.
{"formula": "ScRh4ZnGa2", "space_group": "P4/mmm", "property": "electric field gradients and quadrupole couplings", "method": {"name": "r²SCAN", "program": "dft", "known_error": "In our tests on 74 crystals, 83 quadrupole couplings of various elements lay typically 10% from the measured ones, and within 25% four times in five, though small ones can be far off."}, "notes": ["The gradients are for atoms at rest. Vzz is the tensor's principal value of largest size. A coupling is the size of eQVzz/h, for the isotope's tabulated quadrupole moment Q (Stone, IAEA, INDC(NDS)-0833, 2021). A site's number counts its element's sites in the structure's order."], "caution": "Some of these results are doubtful; see the notes after them.", "values": {"sites": {"Sc": {"Vzz_1e21_V_per_m2": -0.06, "asymmetry": 0.0, "isotope": "45Sc", "quadrupole_coupling_size_MHz": 0.31, "highest_NQR_line_MHz": 0.066}, "Rh": {"Vzz_1e21_V_per_m2": -2.46, "asymmetry": 0.29}, "Zn": {"Vzz_1e21_V_per_m2": 0.16, "asymmetry": 0.0, "isotope": "67Zn", "quadrupole_coupling_size_MHz": 0.48, "highest_NQR_line_MHz": 0.144}, "Ga1": {"Vzz_1e21_V_per_m2": -2.19, "asymmetry": 0.0, "Vzz_axis": "along c", "isotope": "69Ga", "quadrupole_coupling_size_MHz": 9.07, "highest_NQR_line_MHz": 4.54}, "Ga2": {"Vzz_1e21_V_per_m2": 2.48, "asymmetry": 0.0, "Vzz_axis": "along c", "isotope": "69Ga", "quadrupole_coupling_size_MHz": 10.3, "highest_NQR_line_MHz": 5.13}}}, "structure": {"cell": {"a": 4.289, "c": 6.102}, "sites": [["Sc", "1a", 0, 0, 0], ["Rh", "4i", 0, 0.5, 0.2595], ["Zn", "1d", 0.5, 0.5, 0.5], ["Ga", "1b", 0, 0, 0.5], ["Ga", "1c", 0.5, 0.5, 0]], "relaxed_in": "r²SCAN", "starting_structure": "a calculated one from the Open Quantum Materials Database"}, "ground_state": {"method": "r²SCAN", "program": "dft", "energy_above_hull_meV_per_atom": 0, "magnetic_order": "none"}, "notes_on_the_results": {"notes": ["By Löwdin's projections, Ga1's p orbital along the axis of Vzz holds 0.81 electrons, and the two across it 0.82 each on average; Ga2's p orbital along the axis of Vzz holds 0.82 electrons, and the two across it 0.82 each on average. These counts move charge from anions to cations, so they compare only between sites with like neighbours, and to about 0.03 electron. In our tests an imbalance of under 0.2 electron followed the gradient poorly.", "At Sc, Rh and Zn, a coarser mesh of k-points may change the gradient by up to a quarter, or by 0.04 × 10²¹ V/m² where it is small."]}, "run_times": {"this_property": ["r²SCAN single point with electric field gradients (8 atoms, 3,528 k-points): 17 s on 16 vCPUs (AMD EPYC).", "r²SCAN single point with electric field gradients (8 atoms, 1,694 k-points): 21 s on 4 vCPUs (AMD EPYC).", "r²SCAN single point (8 atoms, 768 k-points): 23 s on 4 vCPUs (AMD EPYC).", "Together these used 7.5 vCPU-minutes."]}}